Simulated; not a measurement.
{"formula": "CaVSb2O8", "space_group": "Cmmm", "property": "Mössbauer parameters", "of": {"nucleus": "121Sb"}, "method": {"name": "r²SCAN", "program": "dft", "known_error": "In our tests its isomer shifts missed 16 measured ones by 0.5 mm/s on average, and its quadrupole couplings missed 83 measured ones of various elements, three of them Sb's, by 10% in the median."}, "notes": ["The parameters are for atoms at rest. Velocities are for the γ ray of 37.13 keV. They are calculated without the U, on the structure and in the magnetic order that r²SCAN+U gave. The coupling is eQVzz, for the ground level's tabulated quadrupole moment Q of −543 mb (Stone, IAEA, INDC(NDS)-0833, 2021).", "The hyperfine field rests on the calculated magnetic order, leaves out its orbital and dipolar parts, and isn't given as a value. At Sb in Pd₂MnSb it was 15% too large (Phys. Rev. C 13, OSTI 7362589).", "The isomer shift is against InSb, from the density at the nucleus by a straight line that is fitted to the measured shifts of 16 sites. In our tests that line put InSb itself at +0.47 mm/s, and not at zero. How well it ranks similar crystals hasn't been tested.", "Spin–orbit coupling is left out, which can move the gradients at and beside Sb. In our tests it moved some heavy elements' by next to nothing, and Bi's in Bi₂Se₃ by over half.", "The gradients are those of the magnetic state, whose order, uneven filling of the orbitals or slight distortion can give a site a gradient or an asymmetry that the structure's symmetry forbids.", "The remaining notes are on the crystal's structure and ground state.", "r²SCAN+U can choose the wrong magnetic order, or give one to a crystal that really has none.", "A U can give moments to a compound with one d electron that really has none, as it does the metal SrVO₃, and VO₂, whose ions really pair."], "caution": "The crystal's structure or ground state is in some doubt; see the notes after the results.", "values": {"sites": {"Sb": {"isomer_shift_mm_per_s": 7.94, "quadrupole_coupling_mm_per_s": -4.66, "Vzz_1e21_V_per_m2": 10.6, "asymmetry": 0.54, "Vzz_axis": "along b", "contact_hyperfine_field_T": null}}}, "structure": {"cell": {"a": 6.561, "b": 6.913, "c": 6.27}, "sites": [["Ca", "2a", 0, 0, 0], ["V", "2d", 0, 0, 0.5], ["Sb", "4l", 0, 0.5, 0.2551], ["O", "4i", 0, 0.3234, 0], ["O", "4j", 0, 0.3031, 0.5], ["O", "8o", 0.2036, 0, 0.2857]], "relaxed_in": "r²SCAN+U (U = 1 eV on V)", "starting_structure": "a calculated one from the Alexandria database"}, "ground_state": {"method": "r²SCAN+U", "program": "dft", "energy_above_hull_meV_per_atom": 122, "magnetic_order": "antiferromagnetic"}, "notes_on_the_results": {"notes": ["At Sb the calculation gives a contact hyperfine field of size 2.9 T.", "By Löwdin's projections, Sb's valence shell holds 1.00 s and 1.74 p electrons, of which the p orbital along the axis of Vzz holds 0.57 electrons, and the two across it 0.59 each on average. These counts move charge from anions to cations, so they compare only between sites with like neighbours, and to about 0.03 electron. In our tests an imbalance of under 0.2 electron followed the gradient poorly. In a few test crystals an s electron was worth about −19 mm/s of shift, and a p electron +1.", "The remaining notes are on the crystal's structure and ground state.", "The electrons with a U may settle in several states, and this is the lowest that a search found in this cell."]}, "run_times": {"this_property": ["r²SCAN single point (24 atoms, 32 k-points, spin-polarised): 42 s on 4 vCPUs (AMD EPYC).", "r²SCAN single point, 2 runs (24 atoms, 128 k-points, spin-polarised): 27 to 32 s each on 16 vCPUs (AMD EPYC).", "r²SCAN single point with electric field gradients (24 atoms, 128 k-points, spin-polarised): 28 s on 16 vCPUs (AMD EPYC).", "Together these used 26 vCPU-minutes."]}}